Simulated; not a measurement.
{"formula": "VNi6Ge", "space_group": "P4/mmm", "property": "magnetic moments under pressure", "method": {"name": "r²SCAN, from cells of slightly less and more volume with the shape and atoms relaxed, at 0 K", "program": "dft", "known_error": "In our tests of r²SCAN on three strongly magnetic metals, the net moment's fall with pressure was within 12% of the measured one in two of them, but three times too small in YFe₂, and in 29 crystals whose d ln m/d ln V was 1 or more, another meta-GGA found no magnetic order in half, and typically differed by a factor of two in the rest."}, "caution": "The crystal's structure or ground state is in some doubt; see the notes after the results.", "structure": {"cell": {"a": 3.525, "c": 7.048}, "sites": [["V", "1a", 0, 0, 0], ["Ni", "1c", 0.5, 0.5, 0], ["Ni", "1d", 0.5, 0.5, 0.5], ["Ni", "4i", 0, 0.5, 0.2446], ["Ge", "1b", 0, 0, 0.5]], "relaxed_in": "r²SCAN", "starting_structure": "a calculated one, made by putting other elements into a structure from the Materials Project or the Crystallography Open Database and relaxing it with the learned potential PET-OMat"}, "values": {"log_moment_slope_with_log_volume": null, "hydrostatic_bulk_modulus_GPa": 224}, "ground_state": {"method": "r²SCAN", "program": "dft", "energy_above_hull_meV_per_atom": 12, "magnetic_order": "ferromagnetic", "kind_of_order_is_decided_in_this_method": false}, "notes_on_the_results": {"notes": ["With 2% less and more volume (steps of 0.02 in ln V), and the shape and atoms relaxed, in the same magnetic order, the pressure changes by +4.70 and −4.26 GPa, which is a bulk modulus of 224 GPa. Each 1% of volume changes a by 0.32% and c by 0.36%.", "The moments are too weak for a slope, at 0.041 μB per atom. From the squeezed cell to the stretched one, the integral of the spin density's size is 0.029, 0.041 and 0.054 μB per atom.", "The remaining notes are on the crystal's structure and ground state.", "The magnetic order is undecided, since the lowest states are too close to rank with confidence. DFT often gives a metal weak moments that the real one lacks, so this one's may not be real."]}, "run_times": {"this_property": ["r²SCAN relaxation in a fixed cell, 7 runs (8 atoms, 980 k-points, spin-polarised): from 12 s (1 step) to 22 s (3 steps) on 16 vCPUs (AMD EPYC), summing to 1.8 min."]}}